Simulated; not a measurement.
{"formula": "Cr2Ti3Sb(PO4)6", "space_group": "P1", "property": "band gap and magnetic moments under pressure", "method": {"name": "r²SCAN+U (U = 1 eV on Cr and 1.4 eV on Ti), from cells of slightly less and more volume with the shape and atoms relaxed, at 0 K", "program": "dft", "known_error": "In our tests of r²SCAN on nine mostly stiff crystals without moments, the gap's dE/d ln V was on average 1.0 eV from the measured one and its dE/dP 7 meV per GPa, though a soft crystal's error per GPa can be many times that, and those tests say nothing of a magnet's slopes."}, "notes": ["The slopes leave out spin–orbit coupling, which can change them.", "The remaining notes are on the crystal's structure and ground state.", "In our tests on oxides, the gap in r²SCAN with a U missed measured ones by 0.5 eV on average, and was about as often too wide as too narrow.", "r²SCAN+U can choose the wrong magnetic order, or give one to a crystal that really has none.", "With a U, an order of the d orbitals can distort a crystal far more than it really does."], "caution": "Some of these results are doubtful; see the notes after them.", "structure": {"cell": {"a": 8.557, "b": 8.567, "c": 8.599, "alpha": 119.54, "beta": 92.53, "gamma": 116.59}, "sites": [["Cr", "1a", 0, 0, 0], ["Cr", "1a", 0.4804, 0.9609, 0.4875], ["Ti", "1a", 0.1166, 0.2663, 0.847], ["Ti", "1a", 0.3369, 0.6689, 0.6378], ["Ti", "1a", 0.6298, 0.2652, 0.3547], ["Sb", "1a", 0.842, 0.6681, 0.1214], ["P", "1a", 0.0058, 0.7504, 0.5657], ["P", "1a", 0.253, 0.7764, 0.0301], ["P", "1a", 0.4514, 0.497, 0.2413], ["P", "1a", 0.5044, 0.4373, 0.7219], ["P", "1a", 0.7126, 0.1592, 0.9435], ["P", "1a", 0.9499, 0.1873, 0.4413], ["O", "1a", 0.0138, 0.9372, 0.7422], ["O", "1a", 0.1, 0.4161, 0.5151], ["O", "1a", 0.1316, 0.8533, 0.0055], ["O", "1a", 0.1455, 0.5568, 0.9946], ["O", "1a", 0.2009, 0.787, 0.6067], ["O", "1a", 0.2672, 0.3261, 0.0781], ["O", "1a", 0.3525, 0.3333, 0.7838], ["O", "1a", 0.3582, 0.7601, 0.8862], ["O", "1a", 0.4022, 0.9411, 0.2343], ["O", "1a", 0.4159, 0.6582, 0.403], ["O", "1a", 0.4526, 0.5234, 0.6218], ["O", "1a", 0.5092, 0.3827, 0.301], ["O", "1a", 0.5336, 0.2612, 0.5684], ["O", "1a", 0.564, 0.9644, 0.7451], ["O", "1a", 0.6058, 0.6286, 0.1946], ["O", "1a", 0.6616, 0.1613, 0.1132], ["O", "1a", 0.6889, 0.6245, 0.8819], ["O", "1a", 0.7236, 0.3438, 0.9482], ["O", "1a", 0.7551, 0.1537, 0.4155], ["O", "1a", 0.8499, 0.5378, 0.5283], ["O", "1a", 0.8952, 0.1661, 0.9552], ["O", "1a", 0.9533, 0.0413, 0.2469], ["O", "1a", 0.9648, 0.7452, 0.391], ["O", "1a", 0.9759, 0.139, 0.5849]], "relaxed_in": "r²SCAN+U (U = 1 eV on Cr and 1.4 eV on Ti)", "starting_structure": "a calculated one from the Alexandria database"}, "values": {"gap_slope_with_pressure_meV_per_GPa": null, "gap_slope_with_log_volume_eV": null, "least_direct_gap_slope_with_log_volume_eV": null, "log_moment_slope_with_log_volume": null, "hydrostatic_bulk_modulus_GPa": null}, "ground_state": {"method": "r²SCAN+U", "program": "dft", "energy_above_hull_meV_per_atom": 91, "band_gap_eV": 0.93, "band_gap_with_spin_orbit_eV": 0.92, "magnetic_order": "ferrimagnetic", "kind_of_order_is_decided_in_this_method": false}, "notes_on_the_results": {"notes": ["Under pressure the structure rearranges, with atoms moving by up to 0.13 Å, so the numbers that follow may be far off, and don't count as results. With 2% less and more volume (steps of 0.02 in ln V), and the shape and atoms relaxed, in the same magnetic order, the pressure changes by +1.59 and −1.63 GPa, which is a bulk modulus of 80.4 GPa. Each 1% of volume changes a by 0.47%, b by 0.23% and c by 0.13%, and the angles too. The r²SCAN+U gap changes by −122 meV when squeezed and by +59 meV when stretched. Those make no single slope. The squeezed side alone gives a dE/d ln V of 6.10 eV and the stretched side 2.95, and neither counts as a result. The least direct gap changes by −127 meV when squeezed and by +49 meV when stretched. Those make no single slope. The squeezed side alone gives a dE/d ln V of 6.37 eV and the stretched side 2.46, and neither counts as a result. The integral of the spin density's size, which is 0.26 μB per atom, changes by −0.20% when squeezed and by +0.19% when stretched, so d ln m/d ln V is 0.10. The net moment doesn't change.", "The remaining notes are on the crystal's structure and ground state.", "The crystal's relaxation moved far from the starting structure.", "The crystal's relaxation began in space group R3 with 36 atoms in the primitive cell, and didn't keep that symmetry.", "The magnetic order is undecided, since the lowest states are too close to rank with confidence."]}, "run_times": {"this_property": ["r²SCAN+U relaxation in a fixed cell, 11 runs (36 atoms, 5×5×5 k-mesh, spin-polarised): from 5.4 min (2 steps) to 17 min (9 steps) on 16 vCPUs (AMD EPYC), summing to 2.1 h.", "r²SCAN+U single point with band energies, 3 runs (36 atoms, 5×5×5 k-mesh, bands at 52 k-points, spin-polarised): 2.2 to 4.1 min each on 16 vCPUs (AMD EPYC), summing to 9.1 min.", "Together these used 37 vCPU-hours."]}}